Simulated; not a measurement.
{"formula": "RhP2", "space_group": "P2_1/c", "property": "Seebeck coefficient against doping and temperature", "of": {"carriers": "electrons"}, "method": {"name": "Boltzmann equation at a constant relaxation time, on r²SCAN's bands with spin–orbit coupling", "program": "The DFT code and BoltzTraP2 26.3.1", "known_error": "In our tests on 18 doped crystals with gaps under 1 eV in r²SCAN, it missed 76 measured coefficients by 24 μV/K in the median, and nine in ten by under 100."}, "notes": ["BoltzTraP2 interpolated the bands from 594 k-points that symmetry leaves distinct, and misses further points near the edges by about 1 meV.", "The undoped values hang on the gap, and the coefficient above all on the assumption that electrons and holes have the same relaxation time. At 300 K they hold only for a perfect crystal, since a real one's defects can outnumber so few carriers.", "Each mass is that of one parabolic band with as many electrons and the same conductivity or Seebeck coefficient. Those are of the electrons alone, and count the undoped crystal's own among them.", "The values without an axis are for grains of all orientations side by side. In so low a symmetry the axes are the conductivity's principal ones, which are found anew at each doping and temperature.", "While one sign of carrier conducts, the coefficient depends on how the relaxation time changes with energy, and not on its length. The second set of values has scattering in proportion to the density of states, which in doped crystals missed measurements by more, nearly always falling short, and sometimes had the wrong sign.", "Doping only moves the Fermi level in the static crystal's bands, which is crude at 10²¹ per cm³. Phonon drag and polarons are left out, and whether the crystal can be so doped or so heated isn't calculated."], "caution": "Some of these results are doubtful; see the notes after them.", "structure": {"cell": {"a": 5.766, "b": 5.81, "c": 5.858, "beta": 112.47}, "sites": [["Rh", "4e", 0.2278, 0.0016, 0.2105], ["P", "4e", 0.1656, 0.1226, 0.813], ["P", "4e", 0.3398, 0.6198, 0.1335]], "relaxed_in": "r²SCAN", "starting_structure": "a calculated one from the Materials Project"}, "values": {"net_doping_per_cm3": [1e+18, 1e+19, 1e+20, 1e+21], "seebeck_coefficient_microvolt_per_K": {"300 K": [-583, -386, -199, -79], "600 K": [261, -328, -303, -146], "900 K": [242, 170, -273, -190]}, "seebeck_coefficient_with_scattering_by_density_of_states_microvolt_per_K": {"300 K": [-526, -330, -148, -33], "600 K": [336, -192, -228, -83], "900 K": [283, 249, -147, -129]}, "seebeck_coefficient_by_axis_microvolt_per_K": {"best conducting": {"300 K": [-582, -385, -198, -74], "600 K": [235, -354, -298, -141], "900 K": [230, 150, -286, -187]}, "second": {"300 K": [-574, -377, -190, -90], "600 K": [308, -286, -324, -163], "900 K": [276, 157, -280, -204]}, "third": {"300 K": [-595, -399, -212, -78], "600 K": [252, -318, -291, -139], "900 K": [228, 217, -239, -178]}}, "conductivity_over_relaxation_time_1e18_per_ohm_m_s": {"300 K": [0.016, 0.16, 1.6, 16], "600 K": [0.15, 0.19, 1.6, 16], "900 K": [1.3, 1.2, 1.8, 16]}, "conductivity_over_relaxation_time_by_axis_1e18_per_ohm_m_s": {"best conducting": {"300 K": [0.025, 0.25, 2.5, 24], "600 K": [0.2, 0.28, 2.4, 24], "900 K": [1.8, 1.6, 2.7, 23]}, "second": {"300 K": [0.013, 0.13, 1.2, 12], "600 K": [0.13, 0.15, 1.2, 13], "900 K": [1.1, 0.99, 1.5, 14]}, "third": {"300 K": [0.01, 0.1, 1.0, 11], "600 K": [0.12, 0.14, 1.2, 11], "900 K": [1.1, 0.98, 1.3, 11]}}, "undoped_seebeck_coefficient_microvolt_per_K": {"300 K": 584, "600 K": 347, "900 K": 249}, "undoped_seebeck_coefficient_with_scattering_by_density_of_states_microvolt_per_K": {"300 K": 658, "600 K": 385, "900 K": 286}, "undoped_seebeck_coefficient_by_axis_microvolt_per_K": {"best conducting": {"300 K": 559, "600 K": 333, "900 K": 237}, "second": {"300 K": 639, "600 K": 380, "900 K": 282}, "third": {"300 K": 554, "600 K": 334, "900 K": 235}}, "undoped_conductivity_over_relaxation_time_1e18_per_ohm_m_s": {"300 K": 0.00068, "600 K": 0.17, "900 K": 1.4}, "undoped_conductivity_over_relaxation_time_by_axis_1e18_per_ohm_m_s": {"best conducting": {"300 K": 0.00088, "600 K": 0.22, "900 K": 1.8}, "second": {"300 K": 0.00064, "600 K": 0.15, "900 K": 1.2}, "third": {"300 K": 0.0005, "600 K": 0.13, "900 K": 1.1}}, "undoped_carriers_of_each_sign_per_cm3": {"300 K": 7800000000000000.0, "600 K": 2e+18, "900 K": 1.7e+19}, "fermi_level_above_the_conduction_band_bottom_eV": {"300 K": [-0.11, -0.05, 0.02, 0.16], "600 K": [-0.23, -0.16, -0.03, 0.14], "900 K": [-0.25, -0.23, -0.11, 0.11]}, "conductivity_mass_in_electron_masses": {"300 K": [1.8, 1.8, 1.8, 1.8], "600 K": [1.8, 1.8, 1.8, 1.8], "900 K": [1.8, 1.8, 1.8, 1.8]}, "seebeck_mass_in_electron_masses": {"300 K": [2.0, 2.0, 2.0, 2.7], "600 K": [2.4, 2.4, 2.5, 3.0], "900 K": [2.7, 2.7, 2.7, 3.0]}, "highest_power_factor_over_relaxation_time_1e10_W_per_m_K2_s": {"300 K": 9.8, "600 K": 34, "900 K": 58}, "doping_at_that_power_factor_per_cm3": {"300 K": 1e+21, "600 K": 1e+21, "900 K": 1e+21}, "seebeck_coefficient_at_that_power_factor_microvolt_per_K": {"300 K": -79, "600 K": -146, "900 K": -190}, "with_a_coefficient_of_at_least_100_microvolt_per_K": {"highest_power_factor_over_relaxation_time_1e10_W_per_m_K2_s": {"300 K": 8.0}, "doping_at_that_power_factor_per_cm3": {"300 K": 5e+20}, "seebeck_coefficient_at_that_power_factor_microvolt_per_K": {"300 K": -101}}, "gap_of_these_bands_eV": 0.45}, "ground_state": {"method": "r²SCAN", "program": "dft", "energy_above_hull_meV_per_atom": 0, "magnetic_order": "none"}, "notes_on_the_results": {"notes": ["The undoped crystal's own electrons and holes change the coefficient by 10 μV/K or more up to 10¹⁹ per cm³ at 600 K and up to 10²⁰ at 900 K, and the second set's often at heavier doping and lower temperature too. Those values, of which some even have their sign reversed, hang on the gap, and on giving electrons and holes the same relaxation time. r²SCAN usually makes a gap too narrow. HSE06 gives these bands a gap of 0.81 eV.", "The bands have a gap of 0.45 eV, against a gap of 0.45 eV without spin–orbit coupling.", "Within 0.3 eV of their bottom, the conduction bands have minima at Γ (one valley) and at a point near k = (0.18, 0.5, 0.25) (2 valleys, 0.24 eV higher). Here k is in the reciprocal axes of the conventional cell. Valleys with a barrier of under 15 meV between them count as one.", "The highest power factor is sought among the dopings of 10¹⁷ to 10²¹ per cm³ that give the coefficient the carriers' own sign, and leave the Fermi level within 0.5 eV of the gap. At 300, 600 and 900 K it is still rising at one of those limits. At 300 K its coefficient is under 100 μV/K in size, so the carriers' own conduction of heat would leave a poor thermoelectric.", "The remaining notes are on the crystal's structure and ground state.", "In r²SCAN, a gap as narrow as this crystal's is often half the real one, or less."]}, "run_times": {"this_property": ["r²SCAN+SOC single point with band energies, 3 runs (12 atoms, 5×5×5 k-mesh): from 22 s (bands at 77 k-points) to 61 s (bands at 259 k-points) on 16 vCPUs (AMD EPYC), summing to 2.4 min.", "BoltzTraP2, band interpolation and Boltzmann transport (12 atoms, 8 bands, 594 irreducible k-points): 11 s on 4 vCPUs (AMD EPYC).", "BoltzTraP2, band interpolation and search for valleys (12 atoms, 8 bands, 594 irreducible k-points): 7 s on 4 vCPUs (AMD EPYC).", "Together these used 39 vCPU-minutes."]}}